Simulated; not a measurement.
{"formula": "MgZr2Se4", "space_group": "P2/m", "property": "optical response and colour of a metal", "method": {"name": "r²SCAN", "program": "dft", "known_error": "In our tests on 21 metals, its reflectance near 633 nm missed the measured one by 4 percentage points in the median, but by 19 to 28 in copper, TiN and AuAl₂, and in an earlier test by 38 in VN."}, "notes": ["The spectrum is that of independent particles, without local fields or spin–orbit coupling. The free electrons' damping isn't calculated, but taken as 0.1 eV. The transitions between bands are smeared by 0.1 eV, and their lifetimes, which would smooth peaks and dips, are left out.", "A reflectance is a flat surface's at normal incidence, and the colour is that of its mirror reflection in daylight. They and ε are means over polarisations. The film is free-standing and has that mean ε, and the sunlight is AM1.5G. The sphere is far smaller than the wavelength, and a value for a range is a mean over photon energy. The dip is the lowest clear local minimum from 390 to 750 nm, and its place is only rough.", "The lowest plasmon is taken as the first energy at which ε₁ rises through zero with an ε₂ under 2, or under 5 if that zero is sharp. The strongest peak of energy loss can lie far higher."], "structure": {"cell": {"a": 6.455, "b": 3.773, "c": 6.585, "beta": 90.92}, "sites": [["Mg", "1a", 0, 0, 0], ["Zr", "1c", 0, 0, 0.5], ["Zr", "1h", 0.5, 0.5, 0.5], ["Se", "2m", 0.3336, 0, 0.2519], ["Se", "2n", 0.172, 0.5, 0.7581]], "relaxed_in": "r²SCAN", "starting_structure": "a calculated one from the Alexandria database"}, "values": {"unscreened_plasma_energy_of_free_electrons_eV": 3.33, "least_unscreened_plasma_energy_over_polarisations_eV": 1.22, "polarisation_of_plasmon_and_onset": "in the direction in which the crystal conducts best", "lowest_plasmon_eV": 1.61, "interband_onset_eV": null, "width_of_clear_window_above_plasmon_eV": 0.0, "reflectance_percent": {"450 nm": 23, "550 nm": 34, "633 nm": 24, "650 nm": 21}, "permittivity_at_633_nm": {"ε1": 7.8, "ε2": 2.4}, "dip_in_reflectance": {"wavelength_nm": 730, "reflectance_percent": 12}, "interband_ε2": {"0.5 eV": 14, "0.75 eV": 5.7, "1 eV": 3.0, "1.25 eV": 1.8, "1.5 eV": 1.1, "2 eV": 3.0, "3 eV": 3.3, "5 eV": 9.0}, "colour_CIELAB": {"L*": 63, "a*": -12, "b*": 11, "C*": 16}, "sunlight_absorbed_by_an_opaque_piece_percent": 62, "daylight_through_a_10_nm_film_percent": 53, "width_of_hyperbolic_range_eV": 0.93, "absorption_of_a_small_sphere_in_water_um2_per_um3": {"400 to 700 nm": 14, "700 to 1350 nm": 16}, "mean_interband_ε2_from_800_to_2500_nm": 4.0}, "ground_state": {"method": "r²SCAN", "program": "dft", "energy_above_hull_meV_per_atom": 54, "magnetic_order": "none"}, "notes_on_the_results": {"notes": ["The free electrons' plasma energy is 3.33 eV (4.4 along a, 3.5 along b and 1.2 along c). The plasmon is given for light polarised in the direction in which the crystal conducts best. With the transitions between bands, the lowest plasmon lies at 1.61 eV, where that polarisation's ε₁ rises through zero and ε₂, with the free electrons' part, is 1.6.", "Up to 8 eV, the mean ε₂ of the transitions between bands has local peaks of 7.8 at 2.3 eV and 11 at 5.6 eV. For light polarised in the direction in which the crystal conducts best, the ε₂ of the transitions between bands is already over 1 at 0.3 eV, the lowest energy that is looked at, so no onset is given. It is over 1 at the plasmon, so no clear window, in which it would stay under 1, opens there.", "At 633 nm, depending on the polarisation, the reflectance runs from 22 to 26%, a contrast of 4 points.", "Between 0.5 and 5 eV, a small sphere of it in water absorbs with its most prominent peak at 1.41 eV, where its cross-section for each volume is 53 μm² per μm³ and ε is −3.3 + 1.6i for the polarisation that absorbs most. The sphere's plasmon needs ε₁ near −3.5 and a small ε₂.", "From 0.57 eV to 1.50 eV the crystal is hyperbolic: ε₁ is negative for one polarisation and positive for another, and in both larger in size than ε₂. The loss matters least at 1.04 eV, where ε is −14 + 4.7i along b and 6.5 + 2.1i along c. Its lower end is set by the positive ε₁, and just beyond it ε is 3.0 + 3.2i along c. Its upper end is set by the negative ε₁, and just beyond it ε is −1.6 + 1.8i along a."]}, "run_times": {"this_property": ["r²SCAN single point with independent-particle optics (7 atoms, 400 k-points, 200-point k-mesh for the optics, 106 bands, k·p interpolation between the k-points): 66 s on 4 vCPUs (AMD EPYC)."]}}